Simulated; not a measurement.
{"formula": "NiHfTe2", "space_group": "Cmce", "property": "one free layer's structure and bands, and the energy to peel it off the crystal", "method": {"name": "r²SCAN+rVV10", "program": "dft", "known_error": "In our tests its exfoliation energies lay within the wide scatter of measurements for three crystals and 35% under the one measurement for a fourth, and of gapless layers only graphene has been compared, whose work function it put 0.3 eV too low."}, "notes": ["The layer's values leave out spin–orbit coupling.", "The shortest contact between the crystal's layers is Te–Te.", "The layer was relaxed with about 14 Å of vacuum between its images, keeping its symmetry, and wasn't tested for distortions or unstable vibrations. Its cell is converged to about 0.3% by its stress, with any steps made between relaxations in fixed cells.", "The space group and the ground state are the bulk crystal's, as are the sizes of the errors in the later notes, though their warnings about the method hold for the layer too."], "caution": "Some of these results are doubtful; see the notes after them.", "values": {"exfoliation_energy_meV_per_Å2": 21.6, "exfoliation_energy_meV_per_atom": 71, "layer_band_gap_eV": 0.0, "layer_states_at_fermi_level_per_eV_per_atom": 0.14, "layer_band_overlap_eV": 0.34, "layer_work_function_eV": 4.7, "layer_magnetic_order": "none", "layer_thickness_between_outermost_nuclei_Å": 4.67, "layer_strain_when_freed_percent": {"least": -0.1, "greatest": 0.3}, "layer_spacing_in_the_crystal_Å": 7.38, "shortest_contact_between_layers_Å": 3.97}, "structure": {"free_layer": {"layer_group_in_its_standard_setting": "pman", "cell": {"a": 6.643, "b": 7.959, "gamma": 90.0}, "columns": ["element", "x", "y", "height_Å"], "atoms": [["Ni", 0.1443, 0.5, -0.86], ["Ni", 0.3557, 0.0, -0.86], ["Ni", 0.6443, 0.0, 0.86], ["Ni", 0.8557, 0.5, 0.86], ["Hf", 0.0, 0.2106, 0.0], ["Hf", 0.0, 0.7894, 0.0], ["Hf", 0.5, 0.2894, 0.0], ["Hf", 0.5, 0.7106, 0.0], ["Te", 0.25, 0.25, -2.336], ["Te", 0.25, 0.75, -2.336], ["Te", 0.7384, 0.0, -1.609], ["Te", 0.7616, 0.5, -1.609], ["Te", 0.2384, 0.5, 1.609], ["Te", 0.2616, 0.0, 1.609], ["Te", 0.75, 0.25, 2.336], ["Te", 0.75, 0.75, 2.336]], "relaxed_in": "r²SCAN+rVV10"}, "bulk_crystal": {"cell": {"a": 7.971, "b": 14.758, "c": 6.625}, "sites": [["Ni", "8f", 0, 0.059, 0.1439], ["Hf", "8d", 0.2894, 0, 0], ["Te", "8e", 0.25, 0.1586, 0.25], ["Te", "8f", 0, 0.1089, 0.7613]], "relaxed_in": "r²SCAN+rVV10", "starting_structure": "a calculated one from the Open Quantum Materials Database"}}, "ground_state": {"method": "r²SCAN+rVV10", "program": "dft", "energy_above_hull_meV_per_atom": 77, "magnetic_order": "none"}, "notes_on_the_results": {"notes": ["The layer's bands overlap only slightly, and the method makes gaps too narrow, so the real layer may have one.", "The remaining notes are on the crystal's structure and ground state.", "The crystal lies 77 meV per atom above another structure of this formula, one from our own calculations in space group P3m1."]}, "run_times": {"this_property": ["r²SCAN+rVV10 single point, 13 runs (16 atoms): from 36 s (63 k-points, cell with vacuum) to 2.3 min (567 k-points) on 16 vCPUs (Intel Xeon), summing to 15 min.", "r²SCAN+rVV10 relaxation in a fixed cell, 4 runs (16 atoms, 63 k-points, cell with vacuum): from 19 s (5 steps) to 56 s (4 steps) on 16 vCPUs, summing to 2.5 min.", "r²SCAN+rVV10 single point with band energies, 2 runs (16 atoms, 63 k-points, cell with vacuum): 34 s (bands at 22 k-points) and 73 s (bands at 78 k-points) on 16 vCPUs (Intel Xeon).", "Together these used 5.3 vCPU-hours."]}}